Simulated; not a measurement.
{"formula": "Hf6Rh5Pd", "space_group": "Immm", "property": "plasma frequency and Fermi velocity", "method": {"name": "r²SCAN", "program": "The DFT code and BoltzTraP2 26.3.1", "known_error": "In our tests on 28 metals, its plasma frequencies missed the measured ones by 13% in the median and were mostly too high, most of all in the magnets Fe and FeSn, at 1.7 and 2.6 times the measured."}, "notes": ["BoltzTraP2 interpolated the bands from 5699 irreducible k-points. The sums over the Fermi surface are at 300 K, without spin–orbit coupling. The plasma frequency is Drude's, unscreened. All electrons are taken to have one mean free path λ, which isn't calculated. Correlations that make electrons heavier are left out."], "values": {"plasma_frequency_eV": 4.61, "rms_fermi_velocity_1e5_m_per_s": 4.72, "resistivity_times_mean_free_path_1e-16_ohm_m2": 11.5, "lowest_plasma_frequency_eV": 3.71, "highest_plasma_frequency_eV": 5.87, "resistivity_times_mean_free_path_along_best_axis_1e-16_ohm_m2": 7.24, "resistivity_times_mean_free_path_along_worst_axis_1e-16_ohm_m2": 17.3}, "structure": {"cell": {"a": 4.571, "b": 6.585, "c": 13.885}, "sites": [["Hf", "4g", 0, 0.25, 0], ["Hf", "8l", 0, 0.2481, 0.3328], ["Rh", "2b", 0, 0.5, 0.5], ["Rh", "4i", 0, 0, 0.1598], ["Rh", "4j", 0.5, 0, 0.322], ["Pd", "2c", 0.5, 0.5, 0]], "relaxed_in": "r²SCAN", "starting_structure": "a calculated one from the Alexandria database"}, "ground_state": {"method": "r²SCAN", "program": "dft", "energy_above_hull_meV_per_atom": 69, "magnetic_order": "none"}, "notes_on_the_results": {"notes": ["The plasma frequency is 5.87 eV along b, 3.92 along a and 3.71 along c, with a root mean square of 4.61. On their own k-mesh, these sums have 0.64 states per eV and atom at the Fermi level.", "The resistivity times λ is 7.24 × 10⁻¹⁶ Ω m² along b, 15.5 along a and 17.3 along c, with a harmonic mean of 11.5.", "The remaining notes are on the crystal's structure and ground state.", "The crystal's relaxation began in space group C2/m with 12 atoms in the primitive cell, and ended within 0.03 Å of the higher symmetry of space group Immm."]}, "run_times": {"this_property": ["r²SCAN single point with band energies, 16 runs (12 atoms, 192 k-points): from 9 s (bands at 104 k-points) to 66 s (bands at 710 k-points) on 16 vCPUs, summing to 13 min.", "BoltzTraP2, band interpolation and Boltzmann transport, 4 runs (12 atoms, 9 bands): from 3 s (104 irreducible k-points) to 18 s (2,130 irreducible k-points) on 4 vCPUs, summing to 32 s.", "BoltzTraP2, band interpolation and Boltzmann transport (12 atoms, 9 bands, 5,699 irreducible k-points): 67 s on 32 vCPUs (AMD EPYC).", "Together these used 4.0 vCPU-hours."]}}